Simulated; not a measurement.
{"material": "Zn(0001) on HfO₂(210) (polar orthorhombic hafnia structure)", "family": "metal films on oxides and halides", "design": {"metal": "Zn(0001)", "substrate": "o-HfO2(210)"}, "interface": "Zn(0001) on HfO₂(210) (polar orthorhombic hafnia structure)", "metal_structure": "hcp", "model": "A clean film on a clean face, at 0 K. It is strained to a common cell with at least six of its atoms to a layer, and never to a smaller one or a multiple of that, even where the two lattices match, so it usually meets the face at many different sites. The work of adhesion is the work to part them, or twice the metal's surface energy if that is less. The contact angle follows from it by the Young–Dupré equation.", "method": "r²SCAN+rVV10 with PAW at 450 eV, in the DFT code. The learned potential PET-MAD searched for the face's reconstruction and the film's placing, and DFT relaxed the lowest that it found, with the ceramic's lower half held and the film's outer layers rigid. There is no dipole correction. Each material's crystal and surface energy, and an insulator's band edges, were calculated once beforehand, and aren't among this design's timed runs.", "check_against_measurements": {"summary": "The work of adhesion was compared with published wetting, mostly read at second hand (Harding 1970, Ogino 1973, Li 1992, Gladkikh 2015, and others). Nearly all is of liquid drops, whose works were divided by 0.78, the median ratio of the liquids' measured tensions to the calculated surface energies. On 46 pairs, changes were 0.73 J/m² off, against 0.84 for predicting none, but changes of substrate alone were no better than predicting none, and Fe, Co and Ni on silica came out about 1 J/m² too low. So the least change is supported only for a change of metal. A single contact angle, fitted to all pairs, does better, at 0.60. Pairs that reacted in the laboratory were left out, though some are allowed here, such as Ti on MgO. The angle was not scored, and the height and the barrier are unchecked. Three pairs that were found later, on Y₂O₃ and BaTiO₃, were missed by 0.4 to 0.6 J/m², and leave those figures nearly as they are. Only 16 of the listed crystals were compared, so the rest are unchecked, as are films of Sb, Bi and compounds.", "properties": {"work of adhesion": {"bar": "missed, with an error in a change of 0.73 J/m² where at most 0.45 was allowed, and 73% of signs right where 80% were needed", "least_change_taken_as_resolved": "0.8 J/m²"}}, "failed": {"a work of adhesion's change between two substrates": "an error in a change of 0.68 J/m², against a bar of 0.45 and 0.60 for predicting no change"}}, "work_of_adhesion_J_per_m2": 0.78, "work_to_part_J_per_m2": 0.78, "work_to_part_before_sides_relax_J_per_m2": 1.19, "work_to_part_by_PET_MAD_J_per_m2": 0.6, "given_back_as_sides_relax_J_per_m2": {"film": 0.17, "ceramic": 0.24}, "contact_angle_degrees": 69, "metal_surface_energy_J_per_m2": 0.58, "ceramic_surface_energy_mean_of_both_faces_J_per_m2": 1.91, "first_layer_above_highest_ceramic_atom_angstrom": 2.16, "first_layer_to_nearest_ceramic_atom": {"Zn–O": {"least_angstrom": 2.02, "mean_angstrom": 2.94, "film_atoms": 20, "film_atoms_near_the_least": 5, "near_means_within_angstrom": 0.35}, "Zn–Hf": {"least_angstrom": 3.0, "mean_angstrom": 3.39, "film_atoms": 20, "film_atoms_near_the_least": 10, "near_means_within_angstrom": 0.35}}, "in_the_top_angstrom_of_a_cell_of_the_bare_face": "4 O and 2 Hf", "area_angstrom2": 114.2, "film_principal_strains": [-0.0015, -0.0363], "angle_as_laid_between_film_shortest_in_plane_bond_and_face_shortest_repeat_degrees": 0.0, "k_mesh": [5, 1, 1], "electron_barrier_with_HSE06_edges_eV": 2.39, "ceramic_HSE06_gap_on_its_mesh_eV": 6.14, "barrier_range_over_the_middle_atoms_eV": 1.05, "barrier_definition": "The bulk's HSE06 conduction edge, lined up on the electrostatic potential at the slab's middle atoms, less the slab's r²SCAN+rVV10 Fermi level. The range is the span of those atoms' line-ups. That span is between single sites of a thin, relaxed slab, and isn't the mean's error. In 173 test designs the innermost atoms alone moved the mean by at most about 0.25 eV.", "bulk_HSE06_and_r2SCAN_edges_seconds_on_16_CPUs": 103, "crystals": ["HfO₂ is indexed in Pca21, with a = 5.230 Å, b = 5.018 Å, c = 5.045 Å, as DFT relaxed it. It started from the Materials Project's entry mp-685097, which PET-MAD relaxed first."], "structure_relaxed_by_PET_MAD": {"cell_angstrom": [[0.0, 5.045, 0.0], [-22.634, 0.0, 0.0], [0.0, 0.0, 29.432]], "elements": ["O", "O", "Hf", "Hf", "Hf", "Hf", "O", "O", "O", "O", "O", "O", "O", "O", "O", "O", "O", "O", "Hf", "Hf", "Hf", "Hf", "O", "O", "O", "O", "Hf", "Hf", "Hf", "Hf", "O", "O", "O", "O", "O", "O", "O", "O", "O", "O", "O", "O", "Hf", "Hf", "Hf", "Hf", "O", "O", "O", "O", "Hf", "Hf", "Hf", "Hf", "O", "O", "O", "O", "O", "O", "O", "O", "O", "O", "O", "O", "Hf", "Hf", "Hf", "Hf", "O", "O", "O", "O", "Hf", "Hf", "Hf", "Hf", "O", "O", "O", "O", "O", "O", "O", "O", "O", "O", "O", "O", "Hf", "Hf", "Hf", "Hf", "O", "O", "Zn", "Zn", "Zn", "Zn", "Zn", "Zn", "Zn", "Zn", "Zn", "Zn", "Zn", "Zn", "Zn", "Zn", "Zn", "Zn", "Zn", "Zn", "Zn", "Zn", "Zn", "Zn", "Zn", "Zn", "Zn", "Zn", "Zn", "Zn", "Zn", "Zn", "Zn", "Zn", "Zn", "Zn", "Zn", "Zn", "Zn", "Zn", "Zn", "Zn", "Zn", "Zn", "Zn", "Zn", "Zn", "Zn", "Zn", "Zn", "Zn", "Zn", "Zn", "Zn", "Zn", "Zn", "Zn", "Zn", "Zn", "Zn", "Zn", "Zn", "Zn", "Zn", "Zn", "Zn", "Zn", "Zn", "Zn", "Zn", "Zn", "Zn", "Zn", "Zn", "Zn", "Zn", "Zn", "Zn", "Zn", "Zn", "Zn", "Zn"], "positions_angstrom": [[-1.118, 0.884, 5.508], [-12.435, 0.884, 5.508], [-11.105, 2.067, 6.302], [-22.422, 2.067, 6.302], [-5.376, 0.134, 6.146], [-16.693, 0.134, 6.146], [-6.917, 1.157, 5.5], [-18.234, 1.157, 5.5], [-3.79, 1.349, 6.277], [-15.107, 1.349, 6.277], [-3.675, 3.916, 6.505], [-14.992, 3.916, 6.505], [-9.489, 0.938, 6.467], [-20.806, 0.938, 6.467], [-9.478, 3.449, 6.583], [-20.796, 3.449, 6.583], [-6.132, 3.438, 6.861], [-17.449, 3.438, 6.861], [-7.842, 2.287, 6.874], [-19.159, 2.287, 6.874], [-2.191, 0.112, 7.008], [-13.508, 0.112, 7.008], [-0.951, 3.43, 7.223], [-12.268, 3.43, 7.223], [-5.636, 0.897, 7.959], [-16.953, 0.897, 7.959], [-4.301, 2.605, 7.928], [-15.618, 2.605, 7.928], [-9.731, 4.888, 8.193], [-21.048, 4.888, 8.193], [-0.27, 0.979, 8.012], [-11.587, 0.979, 8.012], [-8.145, 1.214, 8.583], [-19.462, 1.214, 8.583], [-8.065, 3.75, 8.79], [-19.382, 3.75, 8.79], [-2.804, 1.268, 8.686], [-14.121, 1.268, 8.686], [-2.764, 3.77, 8.994], [-14.081, 3.77, 8.994], [-10.512, 3.242, 9.258], [-21.829, 3.242, 9.258], [-1.077, 2.526, 9.221], [-12.394, 2.526, 9.221], [-6.578, 0.004, 9.523], [-17.895, 0.004, 9.523], [-5.469, 3.215, 9.529], [-16.786, 3.215, 9.529], [-9.98, 0.714, 10.268], [-21.3, 0.729, 10.278], [-8.841, 2.472, 10.28], [-20.154, 2.486, 10.286], [-2.969, 0.048, 10.549], [-14.278, 0.035, 10.552], [-4.854, 0.753, 10.558], [-16.171, 0.733, 10.555], [-1.315, 1.294, 10.853], [-12.626, 1.284, 10.861], [-1.212, 3.834, 11.129], [-12.545, 3.808, 11.08], [-7.315, 1.217, 11.055], [-18.637, 1.214, 11.052], [-7.24, 3.73, 11.228], [-18.569, 3.724, 11.216], [-3.75, 3.524, 11.794], [-15.056, 3.467, 11.793], [-5.596, 2.436, 11.582], [-16.91, 2.422, 11.569], [-11.044, 0.018, 11.889], [-22.346, 0.07, 11.896], [-9.767, 3.354, 11.896], [-21.096, 3.385, 11.918], [-3.094, 0.913, 12.614], [-14.371, 0.812, 12.615], [-1.879, 2.606, 12.685], [-13.181, 2.568, 12.677], [-7.491, 4.884, 12.864], [-18.773, 4.892, 12.85], [-9.265, 0.857, 13.005], [-20.548, 0.899, 13.007], [-5.878, 1.022, 13.221], [-17.142, 0.982, 13.193], [-5.847, 3.561, 13.326], [-17.184, 3.528, 13.303], [-0.361, 1.42, 13.275], [-11.715, 1.319, 13.316], [-0.296, 3.891, 13.665], [-11.66, 3.795, 13.535], [-8.358, 3.594, 14.231], [-19.667, 3.695, 14.276], [-10.062, 2.57, 13.783], [-21.302, 2.598, 13.802], [-4.292, 4.724, 13.641], [-15.587, 4.642, 13.629], [-2.908, 3.361, 14.246], [-14.318, 3.163, 14.29], [-7.574, 3.061, 15.975], [-7.562, 5.634, 16.833], [-9.829, 4.357, 16.781], [-12.032, 3.126, 16.519], [-9.805, 6.85, 16.765], [-12.002, 5.652, 16.004], [-14.284, 4.503, 16.502], [-16.7, 3.055, 16.726], [-14.376, 6.965, 15.902], [-16.641, 5.591, 16.469], [-18.956, 4.201, 16.096], [-21.287, 3.031, 16.843], [-18.92, 6.729, 16.826], [-21.21, 5.575, 16.61], [-23.318, 4.369, 15.631], [-25.672, 3.023, 16.209], [-23.5, 6.784, 16.748], [-25.753, 5.596, 16.555], [-28.001, 4.258, 16.7], [-28.0, 6.798, 16.257], [-6.762, 4.242, 19.027], [-6.756, 6.784, 19.24], [-9.072, 5.531, 19.124], [-11.379, 4.248, 19.212], [-9.037, 3.005, 19.08], [-11.379, 6.774, 19.021], [-13.587, 5.526, 19.234], [-15.808, 4.28, 18.959], [-13.614, 2.971, 18.554], [-15.806, 6.789, 19.056], [-18.062, 5.525, 19.188], [-20.298, 4.301, 18.814], [-18.08, 3.021, 19.187], [-20.345, 6.801, 19.204], [-22.615, 5.5, 19.149], [-24.772, 4.198, 18.457], [-22.63, 3.003, 19.217], [-24.876, 6.749, 19.173], [-27.095, 5.484, 19.12], [-27.108, 2.96, 18.978], [-7.536, 3.006, 21.561], [-7.536, 5.528, 21.561], [-9.799, 4.267, 21.561], [-12.063, 3.006, 21.561], [-9.799, 6.79, 21.561], [-12.063, 5.528, 21.561], [-14.326, 4.267, 21.561], [-16.59, 3.006, 21.561], [-14.326, 6.79, 21.561], [-16.59, 5.528, 21.561], [-18.853, 4.267, 21.561], [-21.116, 3.006, 21.561], [-18.853, 6.79, 21.561], [-21.116, 5.528, 21.561], [-23.38, 4.267, 21.561], [-25.643, 3.006, 21.561], [-23.38, 6.79, 21.561], [-25.643, 5.528, 21.561], [-27.907, 4.267, 21.561], [-27.907, 6.79, 21.561], [-6.782, 4.267, 23.932], [-6.782, 6.79, 23.932], [-9.045, 5.528, 23.932], [-11.308, 4.267, 23.932], [-9.045, 3.006, 23.932], [-11.308, 6.79, 23.932], [-13.572, 5.528, 23.932], [-15.835, 4.267, 23.932], [-13.572, 3.006, 23.932], [-15.835, 6.79, 23.932], [-18.099, 5.528, 23.932], [-20.362, 4.267, 23.932], [-18.099, 3.006, 23.932], [-20.362, 6.79, 23.932], [-22.625, 5.528, 23.932], [-24.889, 4.267, 23.932], [-22.625, 3.006, 23.932], [-24.889, 6.79, 23.932], [-27.152, 5.528, 23.932], [-27.152, 3.006, 23.932]]}, "structure_relaxed_by_DFT": {"cell_angstrom": [[0.0, 5.045, 0.0], [-22.634, 0.0, 0.0], [0.0, 0.0, 29.432]], "elements": ["O", "O", "Hf", "Hf", "Hf", "Hf", "O", "O", "O", "O", "O", "O", "O", "O", "O", "O", "O", "O", "Hf", "Hf", "Hf", "Hf", "O", "O", "O", "O", "Hf", "Hf", "Hf", "Hf", "O", "O", "O", "O", "O", "O", "O", "O", "O", "O", "O", "O", "Hf", "Hf", "Hf", "Hf", "O", "O", "O", "O", "Hf", "Hf", "Hf", "Hf", "O", "O", "O", "O", "O", "O", "O", "O", "O", "O", "O", "O", "Hf", "Hf", "Hf", "Hf", "O", "O", "O", "O", "Hf", "Hf", "Hf", "Hf", "O", "O", "O", "O", "O", "O", "O", "O", "O", "O", "O", "O", "Hf", "Hf", "Hf", "Hf", "O", "O", "Zn", "Zn", "Zn", "Zn", "Zn", "Zn", "Zn", "Zn", "Zn", "Zn", "Zn", "Zn", "Zn", "Zn", "Zn", "Zn", "Zn", "Zn", "Zn", "Zn", "Zn", "Zn", "Zn", "Zn", "Zn", "Zn", "Zn", "Zn", "Zn", "Zn", "Zn", "Zn", "Zn", "Zn", "Zn", "Zn", "Zn", "Zn", "Zn", "Zn", "Zn", "Zn", "Zn", "Zn", "Zn", "Zn", "Zn", "Zn", "Zn", "Zn", "Zn", "Zn", "Zn", "Zn", "Zn", "Zn", "Zn", "Zn", "Zn", "Zn", "Zn", "Zn", "Zn", "Zn", "Zn", "Zn", "Zn", "Zn", "Zn", "Zn", "Zn", "Zn", "Zn", "Zn", "Zn", "Zn", "Zn", "Zn", "Zn", "Zn"], "positions_angstrom": [[-1.118, 0.884, 5.508], [-12.435, 0.884, 5.508], [-11.105, 2.067, 6.302], [-22.422, 2.067, 6.302], [-5.376, 0.134, 6.146], [-16.693, 0.134, 6.146], [-6.917, 1.157, 5.5], [-18.234, 1.157, 5.5], [-3.79, 1.349, 6.277], [-15.107, 1.349, 6.277], [-3.675, 3.916, 6.505], [-14.992, 3.916, 6.505], [-9.489, 0.938, 6.467], [-20.806, 0.938, 6.467], [-9.478, 3.449, 6.583], [-20.796, 3.449, 6.583], [-6.132, 3.438, 6.861], [-17.449, 3.438, 6.861], [-7.842, 2.287, 6.874], [-19.159, 2.287, 6.874], [-2.191, 0.112, 7.008], [-13.508, 0.112, 7.008], [-0.951, 3.43, 7.223], [-12.268, 3.43, 7.223], [-5.636, 0.897, 7.959], [-16.953, 0.897, 7.959], [-4.301, 2.605, 7.928], [-15.618, 2.605, 7.928], [-9.731, 4.888, 8.193], [-21.048, 4.888, 8.193], [-0.27, 0.979, 8.012], [-11.587, 0.979, 8.012], [-8.145, 1.214, 8.583], [-19.462, 1.214, 8.583], [-8.065, 3.75, 8.79], [-19.382, 3.75, 8.79], [-2.804, 1.268, 8.686], [-14.121, 1.268, 8.686], [-2.764, 3.77, 8.994], [-14.081, 3.77, 8.994], [-10.512, 3.242, 9.258], [-21.829, 3.242, 9.258], [-1.077, 2.526, 9.221], [-12.394, 2.526, 9.221], [-6.578, 0.004, 9.523], [-17.895, 0.004, 9.523], [-5.469, 3.215, 9.529], [-16.786, 3.215, 9.529], [-9.964, 0.696, 10.245], [-21.288, 0.716, 10.256], [-8.834, 2.467, 10.285], [-20.155, 2.486, 10.299], [-2.963, 0.036, 10.567], [-14.271, 0.03, 10.567], [-4.849, 0.737, 10.546], [-16.167, 0.726, 10.539], [-1.304, 1.286, 10.837], [-12.614, 1.271, 10.835], [-1.198, 3.825, 11.1], [-12.537, 3.798, 11.065], [-7.307, 1.222, 11.041], [-18.629, 1.225, 11.037], [-7.233, 3.737, 11.22], [-18.562, 3.736, 11.216], [-3.727, 3.477, 11.744], [-15.048, 3.454, 11.768], [-5.578, 2.438, 11.583], [-16.898, 2.425, 11.576], [-11.029, -0.002, 11.883], [-22.34, 0.058, 11.896], [-9.776, 3.316, 11.869], [-21.105, 3.371, 11.897], [-3.053, 0.846, 12.606], [-14.352, 0.788, 12.604], [-1.871, 2.592, 12.674], [-13.16, 2.559, 12.68], [-7.455, 4.884, 12.864], [-18.759, 4.902, 12.853], [-9.252, 0.829, 12.967], [-20.542, 0.911, 12.967], [-5.83, 1.02, 13.185], [-17.105, 0.981, 13.158], [-5.81, 3.568, 13.302], [-17.163, 3.53, 13.3], [-0.354, 1.407, 13.26], [-11.696, 1.308, 13.276], [-0.307, 3.883, 13.631], [-11.626, 3.777, 13.517], [-8.321, 3.542, 14.133], [-19.668, 3.691, 14.2], [-10.047, 2.536, 13.765], [-21.314, 2.591, 13.801], [-4.264, 4.711, 13.684], [-15.562, 4.626, 13.647], [-2.955, 3.26, 14.201], [-14.297, 3.145, 14.248], [-7.589, 3.102, 15.959], [-7.6, 5.645, 16.622], [-9.865, 4.383, 16.606], [-12.116, 3.138, 16.532], [-9.852, 6.892, 16.676], [-12.131, 5.669, 16.364], [-14.376, 4.466, 16.566], [-16.716, 3.075, 16.525], [-14.413, 6.972, 15.967], [-16.687, 5.608, 16.415], [-18.984, 4.25, 16.091], [-21.247, 3.068, 16.768], [-18.951, 6.778, 16.578], [-21.201, 5.579, 16.548], [-23.338, 4.346, 15.696], [-25.64, 3.056, 16.224], [-23.439, 6.824, 16.542], [-25.668, 5.579, 16.555], [-27.993, 4.33, 16.579], [-27.985, 6.864, 16.403], [-6.811, 4.327, 18.873], [-6.803, 6.866, 18.919], [-9.077, 5.609, 18.926], [-11.367, 4.345, 18.918], [-9.061, 3.085, 18.88], [-11.373, 6.863, 18.908], [-13.622, 5.598, 18.944], [-15.885, 4.34, 18.831], [-13.639, 3.059, 18.785], [-15.86, 6.848, 18.869], [-18.123, 5.586, 18.91], [-20.386, 4.338, 18.867], [-18.141, 3.076, 18.847], [-20.394, 6.844, 18.942], [-22.676, 5.574, 18.887], [-24.912, 4.309, 18.796], [-22.694, 3.063, 18.954], [-24.932, 6.843, 18.854], [-27.179, 5.59, 18.9], [-27.174, 3.06, 18.816], [-7.571, 3.065, 21.23], [-7.571, 5.587, 21.23], [-9.834, 4.326, 21.23], [-12.098, 3.065, 21.23], [-9.834, 6.849, 21.23], [-12.098, 5.587, 21.23], [-14.361, 4.326, 21.23], [-16.624, 3.065, 21.23], [-14.361, 6.849, 21.23], [-16.624, 5.587, 21.23], [-18.888, 4.326, 21.23], [-21.151, 3.065, 21.23], [-18.888, 6.849, 21.23], [-21.151, 5.587, 21.23], [-23.415, 4.326, 21.23], [-25.678, 3.065, 21.23], [-23.415, 6.849, 21.23], [-25.678, 5.587, 21.23], [-27.942, 4.326, 21.23], [-27.942, 6.849, 21.23], [-6.816, 4.326, 23.601], [-6.816, 6.849, 23.601], [-9.08, 5.587, 23.601], [-11.343, 4.326, 23.601], [-9.08, 3.065, 23.601], [-11.343, 6.849, 23.601], [-13.606, 5.587, 23.601], [-15.87, 4.326, 23.601], [-13.606, 3.065, 23.601], [-15.87, 6.849, 23.601], [-18.133, 5.587, 23.601], [-20.397, 4.326, 23.601], [-18.133, 3.065, 23.601], [-20.397, 6.849, 23.601], [-22.66, 5.587, 23.601], [-24.924, 4.326, 23.601], [-22.66, 3.065, 23.601], [-24.924, 6.849, 23.601], [-27.187, 5.587, 23.601], [-27.187, 3.065, 23.601]]}, "run_times": ["search of a film's placings with PET-MAD (176 atoms): 299 s on 16 vCPUs (AMD EPYC).", "r²SCAN+rVV10 relaxation of a slab, 5 runs (80 to 176 atoms): 107 to 1,280 s each on 16 vCPUs (AMD EPYC, Intel Xeon).", "r²SCAN+rVV10 levels of a slab (176 atoms): 134 s on 16 vCPUs (Intel Xeon)."]}